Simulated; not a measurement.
{"step": "Rh(EtCp)(cod)* + O* → Rh(cyclo[CH2CH2CHCHCH2CHCHCH])(EtCp)* + OH*", "abbreviations": {"EtCp": "ethylcyclopentadienyl, C7H9", "cod": "1,5-cyclooctadiene, C8H12"}, "face": "Rh(211)", "about": "Part of a network of reactions for the thermal atomic layer deposition of Rh on itself. The slab was cut from the crystal at rev-vdW-DF2's lattice (a = 3.811 Å), and is 8.4 Å thick, with its lowest 50% of atoms held. It has (111) terraces three atoms wide, between (100) steps. In rev-vdW-DF2's tests of this slab with Cl, CO and an adatom, a finer k-mesh than the energies' moved an energy of adsorption by up to 0.02 eV (1.3%), a wider cell (where the site was the same) by 0.006 eV (0.4%), and more held layers by 0.03 eV (1.7%), where the percentages are of those energies' mean size. The clean slab has no moment in rev-vdW-DF2, but r²SCAN+rVV10 has a magnetic state that is 2 meV an atom lower, which isn't used.", "method": "Plane-wave PAW DFT in our DFT code. rev-vdW-DF2 made the structures and vibrations, from starts that learned potentials proposed, and r²SCAN+rVV10, optB88-vdW and RPBE are single points on those structures. optB88-vdW is close kin to rev-vdW-DF2, so their agreement shows little, and RPBE has no dispersion, so it binds large fragments too weakly. A star marks what is adsorbed. Each fragment is alone in its cell on a clean face, where a film that grows is crowded and rough. Energies are electronic, with no zero-point energy unless they say so. The slab is Rh120, with its lowest 60 atoms held, in a cell of 1.78 nm² by 27.5 Å, with a dipole correction. Its k-mesh is 2×2 shifted for structures and 2×2 shifted for energies, which are extrapolated from a Gaussian smearing of 0.2 eV. Each energy had a search for lower electronic states. rev-vdW-DF2's also tested for a magnet, and the other methods have spin only where it found one. Wavenumbers are with the slab held still, so by the reduced mass the stretch of a bond to one of its atoms is too low, by up to about half where that atom is much the lighter. Reactants and products are each at their lowest found, and apart, from runs that aren't among those timed here. For a metal complex that any cycle doses, a whole silane, H2, O2, O3 and N2O, that is only among the forms in which it lands from the gas. Atoms count as bonded within 1.22 times the sum of their covalent radii plus 0.1 Å, and hollows of different stacking aren't told apart.", "search": "The learned potential PET-MAD began 18 scans and 40 guesses with the bonds half made, and refined the lowest, which it also tried at 24 other places. Another learned potential climbed from 32 copies of the lowest tops. DFT tried 2 of the lowest paths, and a lower one may exist. Moves between sites and conformers are taken to be faster than the step. One calculator jumped between all these structures, which is the likely cause of any warning on its trajectory's energy.", "known_errors": ["Against 15 barriers of small molecules on Ru, Rh, Ir and NiAl, derived from measurements (three are those of functionals that match molecular beams, one of them RPBE), the mean absolute error was 0.41 eV (46% of the mean size) in rev-vdW-DF2, 0.50 (55%) in r²SCAN+rVV10, 0.35 (39%) in optB88-vdW and 0.16 (18%) in RPBE. On average rev-vdW-DF2 put the 7 from the gas 0.56 eV (77%) too low, the 5 splittings on the surface 0.29 eV (31%) too low and the 3 recombinations 0.28 eV (22%) too high. In rev-vdW-DF2, 29 differences between them of over 0.2 eV (0.87 on average) were 58% off, and 86% had the right sign. So rev-vdW-DF2 missed our pass mark (0.2 eV and 25%, with differences under 50% off and 85% right in sign). RPBE met it. Trends between faces are barely tested. No measured case had a halogen, a precursor or a large ligand, or was on Mo or a silicide.", "In all 26 whole reactions that were checked against tabulated enthalpies (of metal halides, carbonyls and RuO₄), all four methods put the way from the gaseous precursor to the film too far uphill, by a mean 1.6 to 1.9 eV a molecule (47% to 57% of the mean size). Their spread doesn't show this error, and how it's shared among the steps is unknown.", "A random 162 steps were searched again on PET-MAD alone, about three times as hard and from another seed. In rev-vdW-DF2 its top was over 0.1 eV lower (about 14% of a typical barrier) in 24, and that much higher in 11. Only 10 of the lower ones were converged saddles that lead to the products, and those were at most 0.5 eV lower.", "As a test of the program alone, VASP made r²SCAN+rVV10 single points on the same structures for 1099 steps of smaller fragments without spin. Its barriers differed from our DFT code's by a mean 0.004 eV (0.6% of their mean size), and by at most 0.03."], "outcome": "The top is a saddle that was converged on DFT's forces, with a negative curvature along its mode. DFT relaxations from its two sides gave the structures before and after it. Those could stop at 0.05 eV/Å, so either may be a shelf and no true minimum.", "top_above_the_reactants_eV": {"rev-vdW-DF2": 1.55, "r²SCAN+rVV10": 1.75, "optB88-vdW": 1.43, "RPBE": 0.84, "range": "0.91 eV, 65% of their mean size (0.32 eV without RPBE)"}, "reaction_energy_eV": {"rev-vdW-DF2": -1.15, "r²SCAN+rVV10": -1.28, "optB88-vdW": -1.16, "RPBE": -1.0, "range": "0.28 eV, 24% of their mean size (0.13 eV without RPBE)", "signs": "agree"}, "rates": {"about": "By transition-state theory, at kT/h over the highest in free energy of the top and the two sides, with no tunnelling, diffusion or count of equivalent paths. Where two fragments meet, a constant is per site, and is to be multiplied by both coverages. The adsorbate's atoms vibrate harmonically on a rigid slab, with imaginary modes and those under 50 cm⁻¹ raised to that, which understates the entropy of what is loosely bound.", "°C": [200, 300, 400], "forward": {"rev-vdW-DF2_zero_point_change_to_the_top_eV": -0.05, "rev-vdW-DF2_prefactor_over_the_top_at_300_°C_per_s": "3.1e+13", "log10_rate_constant_per_s": {"rev-vdW-DF2": [-2.6, 0.3, 2.3], "r²SCAN+rVV10": [-4.7, -1.5, 0.8], "optB88-vdW": [-1.3, 1.3, 3.2], "RPBE": [5.0, 6.5, 7.6], "range": [9.7, 8.0, 6.8], "range_without_RPBE": [3.4, 2.8, 2.4]}}, "backward": {"rev-vdW-DF2_zero_point_change_to_the_top_eV": -0.03, "rev-vdW-DF2_prefactor_over_the_top_at_300_°C_per_s": "2.7e+13", "log10_rate_constant_per_s": {"rev-vdW-DF2": [-15.0, -10.0, -6.6], "r²SCAN+rVV10": [-18.5, -12.9, -9.0], "optB88-vdW": [-13.8, -9.0, -5.7], "RPBE": [-5.8, -2.5, -0.1], "range": [12.7, 10.4, 8.9], "range_without_RPBE": [4.7, 3.9, 3.3]}}}, "in_rev-vdW-DF2": {"apart": {"Rh(EtCp)(cod)*": "Rh to 5 Rh; C to 1 Rh (×5)", "O*": "O to 2 Rh", "Rh(cyclo[CH2CH2CHCHCH2CHCHCH])(EtCp)*": "Rh to 5 Rh; C to 1 Rh (×7)", "OH*": "O to 2 Rh"}, "along_the_path": {"before": {"eV_against_the_top_on_the_structures_mesh": -1.36, "parting_C32–H33_Å": 1.11, "forming_H33–O38_Å": 2.62, "bonded": "Rh to 3 Rh; C to 1 Rh (×4); O to 2 Rh"}, "top": {"eV_against_the_top_on_the_structures_mesh": 0.0, "parting_C32–H33_Å": 1.43, "forming_H33–O38_Å": 1.18, "bonded": "Rh to 3 Rh; C to 1 Rh (×4); O to 2 Rh"}, "after": {"eV_against_the_top_on_the_structures_mesh": -1.01, "parting_C32–H33_Å": 2.65, "forming_H33–O38_Å": 0.98, "bonded": "Rh to 3 Rh; C to 1 Rh (×4); O to 2 Rh"}}, "at_the_top": {"bonds_to_the_slab_Å": {"Rh1–Rh(s)": [2.63, 2.73, 2.96], "C9–Rh(s)": [2.18], "C10–Rh(s)": [2.2], "C12–Rh(s)": [2.17], "C14–Rh(s)": [2.32], "O38–Rh(s)": [1.97, 1.98]}, "own_bonds_Å": {"C2–C6": 1.54, "C6–C9": 1.5, "C9–C10": 1.44, "C10–C12": 1.48, "Rh1–C14": 2.52, "C12–C14": 1.44, "Rh1–C16": 2.12, "C9–C16": 1.48, "C14–C16": 1.46, "Rh1–C18": 2.21, "Rh1–C20": 2.18, "C18–C20": 1.41, "C20–C22": 1.51, "C22–C25": 1.54, "Rh1–C28": 2.17, "C25–C28": 1.54, "C28–C30": 1.42, "C30–C32": 1.42, "C18–C35": 1.52, "C32–C35": 1.51, "H33–O38": 1.18}, "bader_charge_e": -0.4, "bader_charges_e": {"Rh1": 0.34, "C2": 0.03, "C6": 0.06, "C9": -0.07, "C10": -0.11, "C12": -0.1, "C14": -0.11, "C16": -0.06, "C18": -0.1, "C20": -0.07, "C22": 0.05, "C25": 0.04, "C28": -0.07, "C30": -0.04, "C32": -0.14, "C35": 0.03, "O38": -0.89}, "work_function_eV": {"clean": 5.14, "with_it": 4.15}, "d_band_centre_of_the_bonded_atoms_when_clean_eV": -1.65, "largest_move_of_a_slab_atom_Å": 0.16, "wavenumbers_cm-1": "1424i 35 48 63 73 81 101 102 107 122 135 159 175 180 211 221 222 254 264 301 307 341 345 361 380 388 396 453 469 490 551 570 572 590 651 687 709 748 760 768 772 777 789 806 822 837 843 861 887 896 917 937 945 950 969 977 980 992 1012 1018 1028 1031 1052 1070 1144 1148 1157 1166 1177 1187 1209 1226 1234 1243 1269 1274 1282 1286 1306 1308 1328 1331 1345 1354 1378 1387 1405 1406 1436 1442 1449 1452 1466 1477 2778 2818 2899 2909 2919 2941 2949 2958 2959 2962 2986 2995 3003 3005 3014 3019 3029 3033 3077 3112", "structure_Å": "Rh1 0.00 0.00 1.85; C2 2.73 3.76 4.04; H3 2.55 4.76 4.47; H4 2.57 3.01 4.83; H5 3.79 3.71 3.74; C6 1.82 3.51 2.83; H7 2.01 4.30 2.07; H8 0.76 3.61 3.13; C9 2.05 2.16 2.21; C10 3.17 1.85 1.37; H11 3.95 2.57 1.12; C12 3.42 0.39 1.43; H13 4.42 -0.03 1.27; C14 2.47 -0.17 2.35; H15 2.63 -1.12 2.86; C16 1.63 0.90 2.87; H17 1.38 0.94 3.94; C18 -2.12 0.46 2.25; H19 -2.52 0.75 1.26; C20 -1.30 1.40 2.89; H21 -1.14 2.37 2.38; C22 -1.07 1.37 4.37; H23 -0.26 2.07 4.63; H24 -1.96 1.75 4.90; C25 -0.72 -0.06 4.86; H26 0.02 0.01 5.67; H27 -1.60 -0.54 5.30; C28 -0.14 -0.99 3.77; H29 0.88 -1.32 4.00; C30 -0.95 -2.03 3.23; H31 -0.47 -3.00 3.05; C32 -2.35 -1.94 3.09; H33 -2.92 -2.65 1.98; H34 -2.92 -2.71 3.63; C35 -2.97 -0.57 2.98; H36 -3.92 -0.66 2.41; H37 -3.27 -0.16 3.97; O38 -3.82 -3.11 1.38; Rh(s) -0.50 0.28 -0.72; Rh(s) 2.02 -0.60 0.11; Rh(s) 1.34 2.03 0.15; Rh(s) -4.56 -1.87 0.04; Rh(s) -3.95 -4.59 0.07"}}, "notes": ["Whatever has over nine atoms other than H is in a wider cell than the rest. Each energy is taken against its own cell's clean slab."], "doubts": ["Some of these results are doubtful; see the notes after them."], "notes_on_the_results": {"doubts": ["Rh(EtCp)(cod)* has a ring that lies on the slab, and holds its Rh by only one carbon, so it's well on the way to splitting.", "Rh(cyclo[CH2CH2CHCHCH2CHCHCH])(EtCp)* has a ring that lies on the slab, and holds its Rh by only one carbon, so it's well on the way to splitting."]}, "run_times": ["a search for a fragment's poses with the learned potential PET-MAD (157 atoms): 3,440 s on 16 vCPUs (AMD EPYC).", "a search for a step's saddles with the learned potential PET-MAD (158 atoms): 3,797 s on 16 vCPUs (Intel Xeon).", "rev-vdW-DF2 search for a saddle and its ends in our DFT code, with the learned potential PET-MAD choosing the steps, 2 runs (158 atoms): 3,558 to 9,586 s each on 16 vCPUs (Intel Xeon).", "rev-vdW-DF2 relaxation of a slab in our DFT code (120 atoms): 124 s on 16 vCPUs (AMD EPYC).", "rev-vdW-DF2 single point on a slab in our DFT code, with a search for lower electronic states, 3 runs (120 to 158 atoms): 92 to 1,166 s each on 16 vCPUs (AMD EPYC, Intel Xeon).", "r²SCAN+rVV10 single point on a slab in our DFT code, with a search for lower electronic states, 2 runs (120 to 158 atoms): 231 to 731 s each on 16 vCPUs (AMD EPYC, Intel Xeon).", "optB88-vdW single point on a slab in our DFT code, with a search for lower electronic states, 2 runs (120 to 158 atoms): 150 to 175 s each on 16 vCPUs (AMD EPYC, Intel Xeon).", "RPBE single point on a slab in our DFT code, with a search for lower electronic states, 2 runs (120 to 158 atoms): 76 to 172 s each on 16 vCPUs (AMD EPYC, Intel Xeon).", "searches for saddles and their ends with a learned potential, and not DFT (158 atoms): 24 s on one shared H100.", "rev-vdW-DF2 force constants of an adsorbate by finite differences in our DFT code, 7 runs (158 atoms): 1,932 to 5,340 s each on 16 vCPUs (AMD EPYC, Intel Xeon)."]}